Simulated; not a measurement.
{"formula": "C12H12N2O2", "space_group": "P2_1/c", "property": "electric field gradients and quadrupole couplings", "method": {"name": "r²SCAN+rVV10", "program": "dft", "known_error": "In our tests on 74 crystals, 83 quadrupole couplings of various elements lay typically 10% from the measured ones, and within 25% four times in five, though small ones can be far off."}, "notes": ["The gradients are for atoms at rest. Vzz is the tensor's principal value of largest size. A coupling is the size of eQVzz/h, for the isotope's tabulated quadrupole moment Q (Stone, IAEA, INDC(NDS)-0833, 2021). A site's number counts its element's sites in the structure's order.", "Our tests had no ²H, and no ¹⁴N in a molecule. Where water or a CH₃, NH₃ or NH₄ group turns, a measured coupling is an average, and can be far smaller.", "The remaining notes are on the crystal's structure and ground state.", "In a crystal of molecules, the gap in r²SCAN+rVV10 was typically 35 to 45% narrower than by G₀W₀ in our tests."], "caution": "Some of these results are doubtful; see the notes after them.", "structure": {"cell": {"a": 5.344, "b": 7.572, "c": 11.681, "beta": 89.74}, "sites": [["C", "4e", 0.0268, 0.0264, 0.2275], ["C", "4e", 0.0928, 0.002, 0.341], ["C", "4e", 0.1381, 0.0062, 0.0161], ["C", "4e", 0.1852, 0.5339, 0.641], ["C", "4e", 0.3165, 0.5831, 0.8654], ["C", "4e", 0.4624, 0.6419, 0.7747], ["H", "4e", -0.0272, 0.0505, 0.4089], ["H", "4e", 0.1452, 0.5938, 0.2938], ["H", "4e", 0.2441, 0.5914, 0.4663], ["H", "4e", 0.3685, 0.1673, 0.9368], ["H", "4e", 0.3779, 0.606, 0.9524], ["H", "4e", 0.3632, 0.2109, 0.7097], ["O", "4e", 0.2274, 0.1792, 0.9923], ["N", "4e", 0.3995, 0.6181, 0.6649]], "relaxed_in": "r²SCAN+rVV10", "starting_structure": "a measured one from the Crystallography Open Database"}, "values": {"sites": {"C1": {"Vzz_1e21_V_per_m2": 2.85, "asymmetry": 0.06}, "C2": {"Vzz_1e21_V_per_m2": 4.02, "asymmetry": 0.04}, "C3": {"Vzz_1e21_V_per_m2": 3.01, "asymmetry": 0.37}, "C4": {"Vzz_1e21_V_per_m2": 3.07, "asymmetry": 0.59}, "C5": {"Vzz_1e21_V_per_m2": 2.89, "asymmetry": 0.11}, "C6": {"Vzz_1e21_V_per_m2": 3.18, "asymmetry": 0.7}, "H1": {"Vzz_1e21_V_per_m2": 2.9, "asymmetry": 0.06, "isotope": "2H", "quadrupole_coupling_size_MHz": 0.2, "highest_NQR_line_MHz": 0.153}, "H2": {"Vzz_1e21_V_per_m2": 2.89, "asymmetry": 0.07, "isotope": "2H", "quadrupole_coupling_size_MHz": 0.199, "highest_NQR_line_MHz": 0.153}, "H3": {"Vzz_1e21_V_per_m2": 2.59, "asymmetry": 0.03, "isotope": "2H", "quadrupole_coupling_size_MHz": 0.179, "highest_NQR_line_MHz": 0.136}, "H4": {"Vzz_1e21_V_per_m2": 2.74, "asymmetry": 0.19, "isotope": "2H", "quadrupole_coupling_size_MHz": 0.189, "highest_NQR_line_MHz": 0.151}, "H5": {"Vzz_1e21_V_per_m2": 2.88, "asymmetry": 0.04, "isotope": "2H", "quadrupole_coupling_size_MHz": 0.199, "highest_NQR_line_MHz": 0.151}, "H6": {"Vzz_1e21_V_per_m2": 2.78, "asymmetry": 0.06, "isotope": "2H", "quadrupole_coupling_size_MHz": 0.192, "highest_NQR_line_MHz": 0.147}, "O": {"Vzz_1e21_V_per_m2": 16.2, "asymmetry": 0.9, "isotope": "17O", "quadrupole_coupling_size_MHz": 10.0, "highest_NQR_line_MHz": 2.69}, "N": {"Vzz_1e21_V_per_m2": -8.33, "asymmetry": 0.23, "Vzz_axis": "at 59° to its shortest bond (to C)", "isotope": "14N", "quadrupole_coupling_size_MHz": 4.12, "highest_NQR_line_MHz": 3.32}}}, "ground_state": {"method": "r²SCAN+rVV10", "program": "dft", "energy_above_hull_meV_per_atom": 209, "magnetic_order": "none"}, "notes_on_the_results": {"notes": ["By Löwdin's projections, N's p orbital along the axis of Vzz holds 1.56 electrons, and the two across it 1.17 each on average. These counts move charge from anions to cations, so they compare only between sites with like neighbours, and to about 0.03 electron. In our tests such counts followed large changes of a gradient, but not always those of about 10%.", "Where the asymmetry is near 1, Vzz's sign and axis say little.", "The remaining notes are on the crystal's structure and ground state.", "Its volume ends 7% smaller and its cell's b ends 7% shorter than in the measured structure from which it began. The calculation leaves out thermal and zero-point expansion."]}, "run_times": {"this_property": ["r²SCAN+rVV10 single point with electric field gradients (56 atoms, 105 k-points): 10 s on 16 vCPUs (AMD EPYC).", "r²SCAN+rVV10 single point (56 atoms, 105 k-points): 21 s on 16 vCPUs (AMD EPYC).", "Together these used 8.3 vCPU-minutes."]}}